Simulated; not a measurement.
{"formula": "La5Ni2Al3", "space_group": "Cmcm", "property": "pair of antisites", "of": {"defect": "Al and Ni on each other's sites", "charge": 0}, "method": {"name": "r²SCAN supercell, relaxed in a fixed cell", "program": "dft", "known_error": "It wasn't checked against measurement; in our tests larger cells changed it by up to 0.52 eV, and may change it by more where the two atoms aren't neighbours or leave their sites."}, "notes": ["Those differ slightly, which adds to the error of any difference between the runs, and can by itself fail a check.", "Two nearby atoms of unlike elements, from among Al, La and Ni, were exchanged in a supercell of 60 atoms that repeats every 10.4 Å, and all atoms were relaxed in the fixed cell.", "An element's sites are numbered in the order in which the structure lists them."], "structure": {"cell": {"a": 14.283, "b": 6.885, "c": 10.439}, "sites": [["La", "4c", 0, 0.1051, 0.25], ["La", "8e", 0.3751, 0, 0], ["La", "8g", 0.2168, 0.7552, 0.25], ["Ni", "8f", 0, 0.1699, 0.5606], ["Al", "4c", 0, 0.6209, 0.25], ["Al", "8e", 0.1459, 0, 0]], "relaxed_in": "r²SCAN", "starting_structure": "a calculated one from the Materials Project"}, "values": {"energy_to_exchange_two_nearby_atoms_eV": 1.02}, "ground_state": {"method": "r²SCAN", "program": "dft", "energy_above_hull_meV_per_atom": 3, "magnetic_order": "none"}, "notes_on_the_results": {"notes": ["The cheapest pair that stays exchanged is Al1–Ni (2.45 Å), whose exchange takes 1.02 eV.", "The mean distance to the atoms that were nearest to each site goes from 2.45 to 2.48 Å with Ni on Al1's site (1 Al and 1 Ni) and from 2.56 to 2.68 Å with Al on Ni's site (1 La, 2 Ni and 2 Al, which end at 2.45 to 3.09 Å). Those atoms are each site's nearest before the swap, and needn't be so afterwards.", "A learned potential (PET-OMat) gave DFT its first guesses, and found no other low minimum by pushing the atoms around this pair, leaving aside any in which it goes back. Also relaxed: Al2–Ni (2.47 Å), 0.05 eV higher; Al2–La3 (3.27 Å), 0.53 eV higher; Al2–La3 (3.71 Å), 0.57 eV higher; Al1–La3 (3.23 Å), 0.60 eV higher; Al2–La2 (3.27 Å), 0.84 eV higher; Al2–La2 (3.46 Å), 0.89 eV higher; Al1–La2 (3.27 Å), 0.97 eV higher; La2–Ni (5.42 Å) from a pushed guess, 1.21 eV higher. Part of that comparison is only on the relaxation's coarser k-points. La2–Ni (2.96 Å), La1–Ni (2.74 Å) and La1–Ni (3.27 Å) don't count, since on relaxing one of the two atoms goes back to its own site. Further pairs were relaxed only with that potential, which puts Al2–La1 (3.42 Å), Al1–La1 (3.55 Å), La3–Ni (3.71 Å) and 2 more higher, though it can misrank them, but can't rule out La2–Ni (4.99 Å)."]}, "run_times": {"this_property": ["The learned potential PET-OMat, relaxations of a supercell with an antisite pair, 2 runs (60 atoms): 46 s (14 defect positions) and 76 s (4 defect positions) on 16 vCPUs (AMD EPYC).", "r²SCAN relaxation in a fixed cell, 14 runs (60 atoms, 16 k-points): from 71 s (4 steps) to 6.9 min (19 steps) on 16 vCPUs (AMD EPYC), summing to 40 min.", "r²SCAN single point, 27 runs (60 atoms): from 2.6 min to 6.2 min (both of those: 16 k-points, spin-polarised) on 16 vCPUs, summing to 1.9 h.", "r²SCAN single point (20 atoms, 270 k-points): 23 min on 4 vCPUs (Intel Xeon Platinum 8175M).", "r²SCAN single point (20 atoms, 48 k-points): 20 s on 4 vCPUs (Intel Xeon 6975P-C).", "Together these used 43 vCPU-hours.", "Its runs, timed or not, include those on the perfect crystal."]}}